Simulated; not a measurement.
{"formula": "Mg6ZnMnO8", "space_group": "P4/mmm", "property": "effective masses", "method": {"name": "r²SCAN+U without spin–orbit coupling or phonons, as the bare bands' conductivity masses, averaged over each edge's carriers at 300 K", "program": "The DFT code and BoltzTraP2 26.3.1", "known_error": "We have no test on magnets, whose masses depend strongly on the functional and the U."}, "notes": ["A carrier's mass is the harmonic mean over directions.", "The distance to the next band is the least at one k-point, among the states within 0.1 eV of the edge.", "The moments are held in their order, which a real crystal may have lost at 300 K. Another order, even of nearly the same energy, can halve or double a heavy mass.", "Values are capped at 50 mₑ. A heavier mass is only rough, and the interpolation's noise can make it far too light.", "The calculated cell is nearly 16 copies of a smaller one. That folds the bands, so the next band can be the same one, brought from another wavevector.", "These masses can depend strongly on the U, and with the same U two codes differed by a quarter in one of our tests. Real carriers in such a crystal may hop as small polarons, which are left out.", "The remaining notes are on the crystal's structure and ground state.", "In our tests on oxides of divalent Mn or Ni, the gap in r²SCAN with a U was mostly too narrow, by up to 1.8 eV.", "r²SCAN+U can choose the wrong magnetic order, or give one to a crystal that really has none."], "values": {"electron_mass_mₑ": 0.37, "electron_masses_by_direction_mₑ": {"in the ab plane": 0.36, "along c": 0.39}, "electron_density_of_states_mass_mₑ": 0.36, "effective_density_of_conduction_states_at_300_K_per_cm3": 5.5e+18, "distance_to_the_next_conduction_band_of_its_spin_eV": 2.12, "hole_mass_mₑ": 2.5, "hole_masses_by_direction_mₑ": {"in the ab plane": 1.7, "along c": "over 50"}, "hole_density_of_states_mass_mₑ": 6.6, "effective_density_of_valence_states_at_300_K_per_cm3": 4.3e+20, "distance_to_the_next_valence_band_of_its_spin_eV": 0.13}, "structure": {"cell": {"a": 4.253, "c": 8.5}, "sites": [["Mg", "1a", 0, 0, 0], ["Mg", "1c", 0.5, 0.5, 0], ["Mg", "4i", 0, 0.5, 0.2478], ["Zn", "1b", 0, 0, 0.5], ["Mn", "1d", 0.5, 0.5, 0.5], ["O", "2e", 0, 0.5, 0.5], ["O", "2f", 0, 0.5, 0], ["O", "2g", 0, 0, 0.2476], ["O", "2h", 0.5, 0.5, 0.2419]], "relaxed_in": "r²SCAN+U (U = 1.7 eV on Mn)", "starting_structure": "a calculated one from the Materials Project"}, "ground_state": {"method": "r²SCAN+U", "program": "dft", "energy_above_hull_meV_per_atom": 27, "magnetic_order": "antiferromagnetic"}, "notes_on_the_results": {"notes": ["Holes: 1.67 mₑ in the ab plane and 690 along c, with a harmonic mean of 2.50. Their density-of-states mass, with all bands and valleys, is 6.60 mₑ. At the edge's own wavevector, the next band of its spin lies 0.26 eV lower. Among the states within 0.1 eV of the edge, that vertical distance falls to about 0.13 eV."]}, "run_times": {"this_property": ["r²SCAN+U single point with band energies, 6 runs (32 atoms, 108 k-points, spin-polarised): from 11 s (bands at 1 k-point) to 98 s (bands at 320 k-points) on 16 vCPUs (AMD EPYC), summing to 4.9 min.", "BoltzTraP2, band interpolation and Boltzmann transport (32 atoms, 6 bands, 374 irreducible k-points): 4 s on 4 vCPUs (AMD EPYC).", "Together these used 79 vCPU-minutes."]}}